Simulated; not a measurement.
{"series": "A film of polar (Pca2₁) Hf₀.₅Zr₀.₅O₂ (001), 8 cation planes thick, at the polar bulk's lattice, between Ta-ended TaN(111) electrodes", "what_changes": "the amount of O at the top face", "about": "These values are gathered from the members' own records, and the series may have further members that aren't given here. A pair of members is compared in the methods that have both. The methods disagree on it if two put it in opposite orders, each by more than any stated margin, and it's otherwise too close to tell if one is within that margin. Signs are counted likewise. A percentage is null where the mean size is within the margin. Agreement between methods doesn't show that they're right.", "quantities": [{"quantity": "the electron barrier at the top electrode, with the polarisation pointing towards it, with HSE06's band edges, in eV", "methods_and_checks": ["Each is a shorted, periodic stack at 0 K, relaxed in r²SCAN+rVV10 in VASP from one domain, with interfaces that the learned potential PET-MAD proposed. The other methods are single points on that structure. The electrodes are strained onto the film, by amounts and in cells that can differ between members. An alloy is one ordered arrangement. A stack with an electrode of pure Fe, Co or Ni has collinear spin, and any other has no spin, even if it's magnetic. A barrier is the distance from the Fermi level to the film's band edge, extrapolated to its outermost cations along the straight line of the electrostatic potential at its middle's atoms, whose slope is the field. In a polar (001) fluorite that line is fitted with a tail from each face, which falls to 31% a plane, so its field is the one that the middle would have without the faces' distortions. The values with HSE06's edges are r²SCAN+rVV10's, moved by HSE06's shift of the edge in the film's bulk, so for one bulk their changes are r²SCAN+rVV10's own. These ideal interfaces miss our marks against measured ones, which are rough, oxidised and full of defects. Our 52 barriers with HSE06's edges are a mean of 0.6 eV (28%) off, counting three that we couldn't calculate as wholly wrong, and their changes between electrodes 0.47 eV (94%), with 71% of signs right. In GaN the Fermi level always came out too near the valence band, by up to 1.2 eV. In our own tests, HSE06 in the whole stack differed from its edges alone by a mean of 0.15 eV, and by up to 0.7 (25%). An electrode twice as thick moved two stacks' barriers by up to 0.07 eV (3%), and Quantum ESPRESSO matched VASP's PBEsol barriers to a mean of 0.01 eV (under 1%). Faces of nearly the same energy can have very different barriers, and the search can miss a lower one. Between HfO₂, Hf₀.₅Zr₀.₅O₂ and ZrO₂ on one electrode, beyond the usual shift between those films, 30% of the barriers differed by over 0.25 eV (14% of their mean), and the worst by 2.5 eV, which can reverse the change on switching. So such a difference may come from the face that was found, and not from the film or electrode."], "members": [{"member": "1 O removed for each outermost cation", "note": "The film is reconstructed at the face that the polarisation points towards, which can move a barrier by several tenths of an eV. It has doubts on a distorted electrode.", "HSE06's edges on r²SCAN+rVV10's line-up": 0.92}, {"member": "1/2 O removed for each outermost cation", "note": "The film is reconstructed at the face that the polarisation points towards, which can move a barrier by several tenths of an eV. It has doubts on a distorted electrode.", "HSE06's edges on r²SCAN+rVV10's line-up": 0.99}, {"member": "no change", "note": "It has doubts on a distorted electrode.", "HSE06's edges on r²SCAN+rVV10's line-up": 2.27}, {"member": "1/2 O added for each outermost cation", "note": "It has doubts on a distorted electrode.", "HSE06's edges on r²SCAN+rVV10's line-up": 1.52}, {"member": "1 O added for each outermost cation", "note": "The film is reconstructed at the face that the polarisation points towards, which can move a barrier by several tenths of an eV. It has doubts on a distorted electrode.", "HSE06's edges on r²SCAN+rVV10's line-up": 1.12}]}, {"quantity": "the electron barrier at the top electrode, with the polarisation pointing towards it, in eV", "methods_and_checks": ["Each is a shorted, periodic stack at 0 K, relaxed in r²SCAN+rVV10 in VASP from one domain, with interfaces that the learned potential PET-MAD proposed. The other methods are single points on that structure. The electrodes are strained onto the film, by amounts and in cells that can differ between members. An alloy is one ordered arrangement. A stack with an electrode of pure Fe, Co or Ni has collinear spin, and any other has no spin, even if it's magnetic. A barrier is the distance from the Fermi level to the film's band edge, extrapolated to its outermost cations along the straight line of the electrostatic potential at its middle's atoms, whose slope is the field. In a polar (001) fluorite that line is fitted with a tail from each face, which falls to 31% a plane, so its field is the one that the middle would have without the faces' distortions. These ideal interfaces miss our marks against measured ones, which are rough, oxidised and full of defects. Our 52 barriers with HSE06's edges are a mean of 0.6 eV (28%) off, counting three that we couldn't calculate as wholly wrong, and their changes between electrodes 0.47 eV (94%), with 71% of signs right. In GaN the Fermi level always came out too near the valence band, by up to 1.2 eV. In our own tests, HSE06 in the whole stack differed from its edges alone by a mean of 0.15 eV, and by up to 0.7 (25%). An electrode twice as thick moved two stacks' barriers by up to 0.07 eV (3%), and Quantum ESPRESSO matched VASP's PBEsol barriers to a mean of 0.01 eV (under 1%). Faces of nearly the same energy can have very different barriers, and the search can miss a lower one. Between HfO₂, Hf₀.₅Zr₀.₅O₂ and ZrO₂ on one electrode, beyond the usual shift between those films, 30% of the barriers differed by over 0.25 eV (14% of their mean), and the worst by 2.5 eV, which can reverse the change on switching. So such a difference may come from the face that was found, and not from the film or electrode."], "members": [{"member": "1 O removed for each outermost cation", "note": "The film is reconstructed at the face that the polarisation points towards, which can move a barrier by several tenths of an eV. It has doubts on a distorted electrode.", "r²SCAN+rVV10": 0.5, "PBEsol": 0.43, "LDA": 0.4, "RPBE": 0.44, "TASK": 0.6}, {"member": "1/2 O removed for each outermost cation", "note": "The film is reconstructed at the face that the polarisation points towards, which can move a barrier by several tenths of an eV. It has doubts on a distorted electrode.", "r²SCAN+rVV10": 0.56, "PBEsol": 0.47, "LDA": 0.44, "RPBE": 0.5, "TASK": 0.71}, {"member": "no change", "note": "It has doubts on a distorted electrode.", "r²SCAN+rVV10": 1.85, "PBEsol": 1.59, "LDA": 1.55, "RPBE": 1.67, "TASK": 2.2}, {"member": "1/2 O added for each outermost cation", "note": "It has doubts on a distorted electrode.", "r²SCAN+rVV10": 1.09, "PBEsol": 0.94, "LDA": 0.9, "RPBE": 0.99, "TASK": 1.36}, {"member": "1 O added for each outermost cation", "note": "The film is reconstructed at the face that the polarisation points towards, which can move a barrier by several tenths of an eV. It has doubts on a distorted electrode.", "r²SCAN+rVV10": 0.7, "PBEsol": 0.63, "LDA": 0.61, "RPBE": 0.63, "TASK": 0.83}], "agreement": {"margin": 0.05, "all methods": {"on_each_member's_sign": {"agree": 5, "disagree": 0}, "on_each_pair's_order": {"agree": 9, "disagree": 0}}, "PBEsol against r²SCAN+rVV10": {"on_each_member's_sign": {"agree": 5, "disagree": 0}, "on_each_pair's_order": {"agree": 9, "disagree": 0}, "mean_difference": -0.128, "mean_absolute_difference_as_percent_of_the_mean_size": 13.6, "mean_absolute_difference_in_changes_between_members_as_percent_of_their_mean_size": 14.2}, "LDA against r²SCAN+rVV10": {"on_each_member's_sign": {"agree": 5, "disagree": 0}, "on_each_pair's_order": {"agree": 9, "disagree": 0}, "mean_difference": -0.16, "mean_absolute_difference_as_percent_of_the_mean_size": 17.0, "mean_absolute_difference_in_changes_between_members_as_percent_of_their_mean_size": 15.8}, "RPBE against r²SCAN+rVV10": {"on_each_member's_sign": {"agree": 5, "disagree": 0}, "on_each_pair's_order": {"agree": 10, "disagree": 0}, "mean_difference": -0.094, "mean_absolute_difference_as_percent_of_the_mean_size": 10.0, "mean_absolute_difference_in_changes_between_members_as_percent_of_their_mean_size": 8.7}, "TASK against r²SCAN+rVV10": {"on_each_member's_sign": {"agree": 5, "disagree": 0}, "on_each_pair's_order": {"agree": 10, "disagree": 0}, "mean_difference": 0.2, "mean_absolute_difference_as_percent_of_the_mean_size": 21.3, "mean_absolute_difference_in_changes_between_members_as_percent_of_their_mean_size": 19.8}}}, {"quantity": "the electron barrier at the top electrode, with the polarisation pointing away from it, with HSE06's band edges, in eV", "methods_and_checks": ["Each is a shorted, periodic stack at 0 K, relaxed in r²SCAN+rVV10 in VASP from one domain, with interfaces that the learned potential PET-MAD proposed. The other methods are single points on that structure. The electrodes are strained onto the film, by amounts and in cells that can differ between members. An alloy is one ordered arrangement. A stack with an electrode of pure Fe, Co or Ni has collinear spin, and any other has no spin, even if it's magnetic. A barrier is the distance from the Fermi level to the film's band edge, extrapolated to its outermost cations along the straight line of the electrostatic potential at its middle's atoms, whose slope is the field. In a polar (001) fluorite that line is fitted with a tail from each face, which falls to 31% a plane, so its field is the one that the middle would have without the faces' distortions. The values with HSE06's edges are r²SCAN+rVV10's, moved by HSE06's shift of the edge in the film's bulk, so for one bulk their changes are r²SCAN+rVV10's own. These ideal interfaces miss our marks against measured ones, which are rough, oxidised and full of defects. Our 52 barriers with HSE06's edges are a mean of 0.6 eV (28%) off, counting three that we couldn't calculate as wholly wrong, and their changes between electrodes 0.47 eV (94%), with 71% of signs right. In GaN the Fermi level always came out too near the valence band, by up to 1.2 eV. In our own tests, HSE06 in the whole stack differed from its edges alone by a mean of 0.15 eV, and by up to 0.7 (25%). An electrode twice as thick moved two stacks' barriers by up to 0.07 eV (3%), and Quantum ESPRESSO matched VASP's PBEsol barriers to a mean of 0.01 eV (under 1%). Faces of nearly the same energy can have very different barriers, and the search can miss a lower one. Between HfO₂, Hf₀.₅Zr₀.₅O₂ and ZrO₂ on one electrode, beyond the usual shift between those films, 30% of the barriers differed by over 0.25 eV (14% of their mean), and the worst by 2.5 eV, which can reverse the change on switching. So such a difference may come from the face that was found, and not from the film or electrode."], "members": [{"member": "1 O removed for each outermost cation", "note": "The film is reconstructed at the face that the polarisation points towards, which can move a barrier by several tenths of an eV. It has doubts on a distorted electrode.", "HSE06's edges on r²SCAN+rVV10's line-up": 1.95}, {"member": "1/2 O removed for each outermost cation", "note": "The film is reconstructed at the face that the polarisation points towards, which can move a barrier by several tenths of an eV. It has doubts on a distorted electrode.", "HSE06's edges on r²SCAN+rVV10's line-up": 1.7}, {"member": "no change", "note": "It has doubts on a distorted electrode.", "HSE06's edges on r²SCAN+rVV10's line-up": 1.44}, {"member": "1/2 O added for each outermost cation", "note": "It has doubts on a distorted electrode.", "HSE06's edges on r²SCAN+rVV10's line-up": 1.13}, {"member": "1 O added for each outermost cation", "note": "The film is reconstructed at the face that the polarisation points towards, which can move a barrier by several tenths of an eV. It has doubts on a distorted electrode.", "HSE06's edges on r²SCAN+rVV10's line-up": 1.31}]}, {"quantity": "the electron barrier at the top electrode, with the polarisation pointing away from it, in eV", "methods_and_checks": ["Each is a shorted, periodic stack at 0 K, relaxed in r²SCAN+rVV10 in VASP from one domain, with interfaces that the learned potential PET-MAD proposed. The other methods are single points on that structure. The electrodes are strained onto the film, by amounts and in cells that can differ between members. An alloy is one ordered arrangement. A stack with an electrode of pure Fe, Co or Ni has collinear spin, and any other has no spin, even if it's magnetic. A barrier is the distance from the Fermi level to the film's band edge, extrapolated to its outermost cations along the straight line of the electrostatic potential at its middle's atoms, whose slope is the field. In a polar (001) fluorite that line is fitted with a tail from each face, which falls to 31% a plane, so its field is the one that the middle would have without the faces' distortions. These ideal interfaces miss our marks against measured ones, which are rough, oxidised and full of defects. Our 52 barriers with HSE06's edges are a mean of 0.6 eV (28%) off, counting three that we couldn't calculate as wholly wrong, and their changes between electrodes 0.47 eV (94%), with 71% of signs right. In GaN the Fermi level always came out too near the valence band, by up to 1.2 eV. In our own tests, HSE06 in the whole stack differed from its edges alone by a mean of 0.15 eV, and by up to 0.7 (25%). An electrode twice as thick moved two stacks' barriers by up to 0.07 eV (3%), and Quantum ESPRESSO matched VASP's PBEsol barriers to a mean of 0.01 eV (under 1%). Faces of nearly the same energy can have very different barriers, and the search can miss a lower one. Between HfO₂, Hf₀.₅Zr₀.₅O₂ and ZrO₂ on one electrode, beyond the usual shift between those films, 30% of the barriers differed by over 0.25 eV (14% of their mean), and the worst by 2.5 eV, which can reverse the change on switching. So such a difference may come from the face that was found, and not from the film or electrode."], "members": [{"member": "1 O removed for each outermost cation", "note": "The film is reconstructed at the face that the polarisation points towards, which can move a barrier by several tenths of an eV. It has doubts on a distorted electrode.", "r²SCAN+rVV10": 1.53, "PBEsol": 1.27, "LDA": 1.21, "RPBE": 1.34, "TASK": 1.86}, {"member": "1/2 O removed for each outermost cation", "note": "The film is reconstructed at the face that the polarisation points towards, which can move a barrier by several tenths of an eV. It has doubts on a distorted electrode.", "r²SCAN+rVV10": 1.28, "PBEsol": 1.06, "LDA": 1.01, "RPBE": 1.12, "TASK": 1.57}, {"member": "no change", "note": "It has doubts on a distorted electrode.", "r²SCAN+rVV10": 1.02, "PBEsol": 0.83, "LDA": 0.79, "RPBE": 0.88, "TASK": 1.27}, {"member": "1/2 O added for each outermost cation", "note": "It has doubts on a distorted electrode.", "r²SCAN+rVV10": 0.71, "PBEsol": 0.55, "LDA": 0.52, "RPBE": 0.59, "TASK": 0.95}, {"member": "1 O added for each outermost cation", "note": "The film is reconstructed at the face that the polarisation points towards, which can move a barrier by several tenths of an eV. It has doubts on a distorted electrode.", "r²SCAN+rVV10": 0.88, "PBEsol": 0.71, "LDA": 0.69, "RPBE": 0.74, "TASK": 1.14}], "agreement": {"margin": 0.05, "all methods": {"on_each_member's_sign": {"agree": 5, "disagree": 0}, "on_each_pair's_order": {"agree": 10, "disagree": 0}}, "PBEsol against r²SCAN+rVV10": {"on_each_member's_sign": {"agree": 5, "disagree": 0}, "on_each_pair's_order": {"agree": 10, "disagree": 0}, "mean_difference": -0.2, "mean_absolute_difference_as_percent_of_the_mean_size": 18.5, "mean_absolute_difference_in_changes_between_members_as_percent_of_their_mean_size": 12.3}, "LDA against r²SCAN+rVV10": {"on_each_member's_sign": {"agree": 5, "disagree": 0}, "on_each_pair's_order": {"agree": 10, "disagree": 0}, "mean_difference": -0.24, "mean_absolute_difference_as_percent_of_the_mean_size": 22.1, "mean_absolute_difference_in_changes_between_members_as_percent_of_their_mean_size": 16.7}, "RPBE against r²SCAN+rVV10": {"on_each_member's_sign": {"agree": 5, "disagree": 0}, "on_each_pair's_order": {"agree": 10, "disagree": 0}, "mean_difference": -0.15, "mean_absolute_difference_as_percent_of_the_mean_size": 13.8, "mean_absolute_difference_in_changes_between_members_as_percent_of_their_mean_size": 7.8}, "TASK against r²SCAN+rVV10": {"on_each_member's_sign": {"agree": 5, "disagree": 0}, "on_each_pair's_order": {"agree": 10, "disagree": 0}, "mean_difference": 0.274, "mean_absolute_difference_as_percent_of_the_mean_size": 25.3, "mean_absolute_difference_in_changes_between_members_as_percent_of_their_mean_size": 10.8}}}, {"quantity": "the upward polarisation in the film's middle, as a share of the bulk's at the same strain, after relaxing from the upward state", "methods_and_checks": ["Each is a shorted, periodic stack at 0 K, relaxed in r²SCAN+rVV10 in VASP from one domain, with interfaces that the learned potential PET-MAD proposed. The other methods are single points on that structure. The electrodes are strained onto the film, by amounts and in cells that can differ between members. An alloy is one ordered arrangement. A stack with an electrode of pure Fe, Co or Ni has collinear spin, and any other has no spin, even if it's magnetic. The barriers' changes on switching also miss our mark. Eight are a mean of 0.7 eV (130%) from measured ones, which is worse than guessing no change. SrRuO₃'s screening length on BaTiO₃ is 2.1 and 3.4 times two measured ones. An electrode twice as thick moved two stacks' changes by 0.05 eV (14 and 10%). Faces of nearly the same energy can have very different barriers, and the search can miss a lower one. Between HfO₂, Hf₀.₅Zr₀.₅O₂ and ZrO₂ on one electrode, beyond the usual shift between those films, 30% of the barriers differed by over 0.25 eV (14% of their mean), and the worst by 2.5 eV, which can reverse the change on switching. So such a difference may come from the face that was found, and not from the film or electrode."], "members": [{"member": "1 O removed for each outermost cation", "note": "The film is reconstructed at the face that the polarisation points towards, which can move a barrier by several tenths of an eV. It has doubts on a distorted electrode.", "r²SCAN+rVV10": 0.89}, {"member": "1/2 O removed for each outermost cation", "note": "The film is reconstructed at the face that the polarisation points towards, which can move a barrier by several tenths of an eV. It has doubts on a distorted electrode.", "r²SCAN+rVV10": 0.91}, {"member": "no change", "note": "It has doubts on a distorted electrode.", "r²SCAN+rVV10": 1.12}, {"member": "1/2 O added for each outermost cation", "note": "It has doubts on a distorted electrode.", "r²SCAN+rVV10": 1.01}, {"member": "1 O added for each outermost cation", "note": "The film is reconstructed at the face that the polarisation points towards, which can move a barrier by several tenths of an eV. It has doubts on a distorted electrode.", "r²SCAN+rVV10": 0.92}]}, {"quantity": "the downward polarisation in the film's middle, as a share of the bulk's at the same strain, after relaxing from the downward state", "methods_and_checks": ["Each is a shorted, periodic stack at 0 K, relaxed in r²SCAN+rVV10 in VASP from one domain, with interfaces that the learned potential PET-MAD proposed. The other methods are single points on that structure. The electrodes are strained onto the film, by amounts and in cells that can differ between members. An alloy is one ordered arrangement. A stack with an electrode of pure Fe, Co or Ni has collinear spin, and any other has no spin, even if it's magnetic. The barriers' changes on switching also miss our mark. Eight are a mean of 0.7 eV (130%) from measured ones, which is worse than guessing no change. SrRuO₃'s screening length on BaTiO₃ is 2.1 and 3.4 times two measured ones. An electrode twice as thick moved two stacks' changes by 0.05 eV (14 and 10%). Faces of nearly the same energy can have very different barriers, and the search can miss a lower one. Between HfO₂, Hf₀.₅Zr₀.₅O₂ and ZrO₂ on one electrode, beyond the usual shift between those films, 30% of the barriers differed by over 0.25 eV (14% of their mean), and the worst by 2.5 eV, which can reverse the change on switching. So such a difference may come from the face that was found, and not from the film or electrode."], "members": [{"member": "1 O removed for each outermost cation", "note": "The film is reconstructed at the face that the polarisation points towards, which can move a barrier by several tenths of an eV. It has doubts on a distorted electrode.", "r²SCAN+rVV10": 1.05}, {"member": "1/2 O removed for each outermost cation", "note": "The film is reconstructed at the face that the polarisation points towards, which can move a barrier by several tenths of an eV. It has doubts on a distorted electrode.", "r²SCAN+rVV10": 1.08}, {"member": "1/2 O added for each outermost cation", "note": "It has doubts on a distorted electrode.", "r²SCAN+rVV10": 1.17}, {"member": "1 O added for each outermost cation", "note": "The film is reconstructed at the face that the polarisation points towards, which can move a barrier by several tenths of an eV. It has doubts on a distorted electrode.", "r²SCAN+rVV10": 1.14}]}, {"quantity": "the top electrode's electron barrier with the polarisation pointing away from it, less that with it pointing towards it, in eV", "methods_and_checks": ["Each is a shorted, periodic stack at 0 K, relaxed in r²SCAN+rVV10 in VASP from one domain, with interfaces that the learned potential PET-MAD proposed. The other methods are single points on that structure. The electrodes are strained onto the film, by amounts and in cells that can differ between members. An alloy is one ordered arrangement. A stack with an electrode of pure Fe, Co or Ni has collinear spin, and any other has no spin, even if it's magnetic. A barrier is the distance from the Fermi level to the film's band edge, extrapolated to its outermost cations along the straight line of the electrostatic potential at its middle's atoms, whose slope is the field. In a polar (001) fluorite that line is fitted with a tail from each face, which falls to 31% a plane, so its field is the one that the middle would have without the faces' distortions. A cubic electrode on a perovskite starts from one registry in both polarities, and otherwise each polarity has its own lowest interfaces. A change in their bonding can outweigh the imperfect screening, and reverse the sign. The barriers' changes on switching also miss our mark. Eight are a mean of 0.7 eV (130%) from measured ones, which is worse than guessing no change. SrRuO₃'s screening length on BaTiO₃ is 2.1 and 3.4 times two measured ones. An electrode twice as thick moved two stacks' changes by 0.05 eV (14 and 10%). Faces of nearly the same energy can have very different barriers, and the search can miss a lower one. Between HfO₂, Hf₀.₅Zr₀.₅O₂ and ZrO₂ on one electrode, beyond the usual shift between those films, 30% of the barriers differed by over 0.25 eV (14% of their mean), and the worst by 2.5 eV, which can reverse the change on switching. So such a difference may come from the face that was found, and not from the film or electrode."], "members": [{"member": "1 O removed for each outermost cation", "note": "The film is reconstructed at the face that the polarisation points towards, which can move a barrier by several tenths of an eV. It has doubts on a distorted electrode.", "r²SCAN+rVV10": 1.03, "PBEsol": 0.84, "LDA": 0.81, "RPBE": 0.9, "TASK": 1.26}, {"member": "1/2 O removed for each outermost cation", "note": "The film is reconstructed at the face that the polarisation points towards, which can move a barrier by several tenths of an eV. It has doubts on a distorted electrode.", "r²SCAN+rVV10": 0.71, "PBEsol": 0.59, "LDA": 0.57, "RPBE": 0.62, "TASK": 0.86}, {"member": "no change", "note": "It has doubts on a distorted electrode.", "r²SCAN+rVV10": -0.83, "PBEsol": -0.76, "LDA": -0.76, "RPBE": -0.79, "TASK": -0.93}, {"member": "1/2 O added for each outermost cation", "note": "It has doubts on a distorted electrode.", "LDA": -0.38, "RPBE": -0.4, "TASK": -0.41}, {"member": "1 O added for each outermost cation", "note": "The film is reconstructed at the face that the polarisation points towards, which can move a barrier by several tenths of an eV. It has doubts on a distorted electrode.", "r²SCAN+rVV10": 0.19, "PBEsol": 0.08, "LDA": 0.08, "RPBE": 0.11, "TASK": 0.31}]}, {"quantity": "the top electrode's effective screening length, in Å", "methods_and_checks": ["Each is a shorted, periodic stack at 0 K, relaxed in r²SCAN+rVV10 in VASP from one domain, with interfaces that the learned potential PET-MAD proposed. The other methods are single points on that structure. The electrodes are strained onto the film, by amounts and in cells that can differ between members. An alloy is one ordered arrangement. A stack with an electrode of pure Fe, Co or Ni has collinear spin, and any other has no spin, even if it's magnetic. A barrier is the distance from the Fermi level to the film's band edge, extrapolated to its outermost cations along the straight line of the electrostatic potential at its middle's atoms, whose slope is the field. In a polar (001) fluorite that line is fitted with a tail from each face, which falls to 31% a plane, so its field is the one that the middle would have without the faces' distortions. The effective screening length is ε₀ times the barrier's change on switching, over the displacement field's. A cubic electrode on a perovskite starts from one registry in both polarities, and otherwise each polarity has its own lowest interfaces. A change in their bonding can outweigh the imperfect screening, and reverse the sign. The barriers' changes on switching also miss our mark. Eight are a mean of 0.7 eV (130%) from measured ones, which is worse than guessing no change. SrRuO₃'s screening length on BaTiO₃ is 2.1 and 3.4 times two measured ones. An electrode twice as thick moved two stacks' changes by 0.05 eV (14 and 10%). Faces of nearly the same energy can have very different barriers, and the search can miss a lower one. Between HfO₂, Hf₀.₅Zr₀.₅O₂ and ZrO₂ on one electrode, beyond the usual shift between those films, 30% of the barriers differed by over 0.25 eV (14% of their mean), and the worst by 2.5 eV, which can reverse the change on switching. So such a difference may come from the face that was found, and not from the film or electrode."], "members": [{"member": "1 O removed for each outermost cation", "note": "The film is reconstructed at the face that the polarisation points towards, which can move a barrier by several tenths of an eV. It has doubts on a distorted electrode.", "r²SCAN+rVV10": 0.086}, {"member": "1/2 O removed for each outermost cation", "note": "The film is reconstructed at the face that the polarisation points towards, which can move a barrier by several tenths of an eV. It has doubts on a distorted electrode.", "r²SCAN+rVV10": 0.058}, {"member": "no change", "note": "It has doubts on a distorted electrode.", "r²SCAN+rVV10": -0.058}, {"member": "1/2 O added for each outermost cation", "note": "It has doubts on a distorted electrode.", "r²SCAN+rVV10": -0.028}, {"member": "1 O added for each outermost cation", "note": "The film is reconstructed at the face that the polarisation points towards, which can move a barrier by several tenths of an eV. It has doubts on a distorted electrode.", "r²SCAN+rVV10": 0.014}]}, {"quantity": "the built-in voltage, as the top's electron barrier less the bottom's at no displacement field, in V", "methods_and_checks": ["Each is a shorted, periodic stack at 0 K, relaxed in r²SCAN+rVV10 in VASP from one domain, with interfaces that the learned potential PET-MAD proposed. The other methods are single points on that structure. The electrodes are strained onto the film, by amounts and in cells that can differ between members. An alloy is one ordered arrangement. A stack with an electrode of pure Fe, Co or Ni has collinear spin, and any other has no spin, even if it's magnetic. A barrier is the distance from the Fermi level to the film's band edge, extrapolated to its outermost cations along the straight line of the electrostatic potential at its middle's atoms, whose slope is the field. In a polar (001) fluorite that line is fitted with a tail from each face, which falls to 31% a plane, so its field is the one that the middle would have without the faces' distortions. The four built-in voltages that we checked against measurements were a mean of 1.3 V (about 190%) off, and two had the wrong sign. Faces of nearly the same energy can have very different barriers, and the search can miss a lower one. Between HfO₂, Hf₀.₅Zr₀.₅O₂ and ZrO₂ on one electrode, beyond the usual shift between those films, 30% of the barriers differed by over 0.25 eV (14% of their mean), and the worst by 2.5 eV, which can reverse the change on switching. So such a difference may come from the face that was found, and not from the film or electrode."], "members": [{"member": "1 O removed for each outermost cation", "note": "The film is reconstructed at the face that the polarisation points towards, which can move a barrier by several tenths of an eV. It has doubts on a distorted electrode."}, {"member": "1/2 O removed for each outermost cation", "note": "The film is reconstructed at the face that the polarisation points towards, which can move a barrier by several tenths of an eV. It has doubts on a distorted electrode.", "r²SCAN+rVV10": -0.47, "PBEsol": -0.41, "LDA": -0.41, "RPBE": -0.43, "TASK": -0.56}, {"member": "1/2 O added for each outermost cation", "note": "It has doubts on a distorted electrode.", "r²SCAN+rVV10": -0.45, "RPBE": -0.41, "TASK": -0.49}, {"member": "1 O added for each outermost cation", "note": "The film is reconstructed at the face that the polarisation points towards, which can move a barrier by several tenths of an eV. It has doubts on a distorted electrode.", "r²SCAN+rVV10": -0.58, "PBEsol": -0.47, "LDA": -0.45, "RPBE": -0.53, "TASK": -0.7}]}, {"quantity": "the energy polarised upwards less downwards, in J/m²", "methods_and_checks": ["Each is a shorted, periodic stack at 0 K, relaxed in r²SCAN+rVV10 in VASP from one domain, with interfaces that the learned potential PET-MAD proposed. The other methods are single points on that structure. The electrodes are strained onto the film, by amounts and in cells that can differ between members. An alloy is one ordered arrangement. A stack with an electrode of pure Fe, Co or Ni has collinear spin, and any other has no spin, even if it's magnetic. These energies have no measured values to be checked against. Faces of nearly the same energy can have very different barriers, and the search can miss a lower one. Between HfO₂, Hf₀.₅Zr₀.₅O₂ and ZrO₂ on one electrode, beyond the usual shift between those films, 30% of the barriers differed by over 0.25 eV (14% of their mean), and the worst by 2.5 eV, which can reverse the change on switching. So such a difference may come from the face that was found, and not from the film or electrode."], "members": [{"member": "1 O removed for each outermost cation", "note": "The film is reconstructed at the face that the polarisation points towards, which can move a barrier by several tenths of an eV. It has doubts on a distorted electrode.", "r²SCAN+rVV10": 0.1, "PBEsol": 0.14, "LDA": 0.13, "RPBE": 0.11}, {"member": "1/2 O removed for each outermost cation", "note": "The film is reconstructed at the face that the polarisation points towards, which can move a barrier by several tenths of an eV. It has doubts on a distorted electrode.", "r²SCAN+rVV10": 0.14, "PBEsol": 0.13, "LDA": 0.05, "RPBE": 0.26}, {"member": "1/2 O added for each outermost cation", "note": "It has doubts on a distorted electrode.", "PBEsol": 0.36, "LDA": 0.36, "RPBE": 0.3}, {"member": "1 O added for each outermost cation", "note": "The film is reconstructed at the face that the polarisation points towards, which can move a barrier by several tenths of an eV. It has doubts on a distorted electrode.", "r²SCAN+rVV10": 0.31, "LDA": 0.42, "RPBE": 0.19}]}, {"quantity": "the energy of the change, with the film polarised upwards, in eV for each atom or OH added, removed or replaced, against the gases' molecules", "methods_and_checks": ["Each is a shorted, periodic stack at 0 K, relaxed in r²SCAN+rVV10 in VASP from one domain, with interfaces that the learned potential PET-MAD proposed. The other methods are single points on that structure. The electrodes are strained onto the film, by amounts and in cells that can differ between members. An alloy is one ordered arrangement. A stack with an electrode of pure Fe, Co or Ni has collinear spin, and any other has no spin, even if it's magnetic. These energies have no measured values to be checked against. Faces of nearly the same energy can have very different barriers, and the search can miss a lower one. Between HfO₂, Hf₀.₅Zr₀.₅O₂ and ZrO₂ on one electrode, beyond the usual shift between those films, 30% of the barriers differed by over 0.25 eV (14% of their mean), and the worst by 2.5 eV, which can reverse the change on switching. So such a difference may come from the face that was found, and not from the film or electrode."], "members": [{"member": "1 O removed for each outermost cation", "note": "The film is reconstructed at the face that the polarisation points towards, which can move a barrier by several tenths of an eV. It has doubts on a distorted electrode.", "r²SCAN+rVV10": 5.24, "PBEsol": 4.85, "LDA": 5.3, "RPBE": 4.38}, {"member": "1/2 O removed for each outermost cation", "note": "The film is reconstructed at the face that the polarisation points towards, which can move a barrier by several tenths of an eV. It has doubts on a distorted electrode.", "r²SCAN+rVV10": 5.51, "PBEsol": 5.08, "LDA": 5.45, "RPBE": 4.74}, {"member": "1/2 O added for each outermost cation", "note": "It has doubts on a distorted electrode.", "r²SCAN+rVV10": -4.9, "PBEsol": -4.49, "LDA": -4.97, "RPBE": -4.03}, {"member": "1 O added for each outermost cation", "note": "The film is reconstructed at the face that the polarisation points towards, which can move a barrier by several tenths of an eV. It has doubts on a distorted electrode.", "r²SCAN+rVV10": -4.86, "PBEsol": -4.47, "LDA": -5.01, "RPBE": -3.85}], "agreement": {"margin": 0.05, "all methods": {"on_each_member's_sign": {"agree": 4, "disagree": 0}, "on_each_pair's_order": {"agree": 5, "disagree": 0}}, "PBEsol against r²SCAN+rVV10": {"on_each_member's_sign": {"agree": 4, "disagree": 0}, "on_each_pair's_order": {"agree": 5, "disagree": 0}, "mean_difference": -0.005, "mean_absolute_difference_as_percent_of_the_mean_size": 7.9, "mean_absolute_difference_in_changes_between_members_as_percent_of_their_mean_size": 8.0}, "LDA against r²SCAN+rVV10": {"on_each_member's_sign": {"agree": 4, "disagree": 0}, "on_each_pair's_order": {"agree": 5, "disagree": 0}, "mean_difference": -0.055, "mean_absolute_difference_as_percent_of_the_mean_size": 1.7, "mean_absolute_difference_in_changes_between_members_as_percent_of_their_mean_size": 1.5}, "RPBE against r²SCAN+rVV10": {"on_each_member's_sign": {"agree": 4, "disagree": 0}, "on_each_pair's_order": {"agree": 5, "disagree": 0}, "mean_difference": 0.0625, "mean_absolute_difference_as_percent_of_the_mean_size": 17.1, "mean_absolute_difference_in_changes_between_members_as_percent_of_their_mean_size": 17.5}}}, {"quantity": "the energy of the change, with the film polarised downwards, in eV for each atom or OH added, removed or replaced, against the gases' molecules", "methods_and_checks": ["Each is a shorted, periodic stack at 0 K, relaxed in r²SCAN+rVV10 in VASP from one domain, with interfaces that the learned potential PET-MAD proposed. The other methods are single points on that structure. The electrodes are strained onto the film, by amounts and in cells that can differ between members. An alloy is one ordered arrangement. A stack with an electrode of pure Fe, Co or Ni has collinear spin, and any other has no spin, even if it's magnetic. These energies have no measured values to be checked against. Faces of nearly the same energy can have very different barriers, and the search can miss a lower one. Between HfO₂, Hf₀.₅Zr₀.₅O₂ and ZrO₂ on one electrode, beyond the usual shift between those films, 30% of the barriers differed by over 0.25 eV (14% of their mean), and the worst by 2.5 eV, which can reverse the change on switching. So such a difference may come from the face that was found, and not from the film or electrode."], "members": [{"member": "1 O removed for each outermost cation", "note": "The film is reconstructed at the face that the polarisation points towards, which can move a barrier by several tenths of an eV. It has doubts on a distorted electrode.", "r²SCAN+rVV10": 5.16, "PBEsol": 4.74, "LDA": 5.2, "RPBE": 4.29}, {"member": "1/2 O removed for each outermost cation", "note": "The film is reconstructed at the face that the polarisation points towards, which can move a barrier by several tenths of an eV. It has doubts on a distorted electrode.", "r²SCAN+rVV10": 5.27, "PBEsol": 4.88, "LDA": 5.38, "RPBE": 4.31}, {"member": "1/2 O added for each outermost cation", "note": "It has doubts on a distorted electrode.", "r²SCAN+rVV10": -5.47, "PBEsol": -5.08, "LDA": -5.57, "RPBE": -4.53}, {"member": "1 O added for each outermost cation", "note": "The film is reconstructed at the face that the polarisation points towards, which can move a barrier by several tenths of an eV. It has doubts on a distorted electrode.", "r²SCAN+rVV10": -5.11, "PBEsol": -4.79, "LDA": -5.35, "RPBE": -4.01}], "agreement": {"margin": 0.05, "all methods": {"on_each_member's_sign": {"agree": 4, "disagree": 0}, "on_each_pair's_order": {"agree": 5, "disagree": 0}}, "PBEsol against r²SCAN+rVV10": {"on_each_member's_sign": {"agree": 4, "disagree": 0}, "on_each_pair's_order": {"agree": 6, "disagree": 0}, "mean_difference": -0.025, "mean_absolute_difference_as_percent_of_the_mean_size": 7.2, "mean_absolute_difference_in_changes_between_members_as_percent_of_their_mean_size": 7.4}, "LDA against r²SCAN+rVV10": {"on_each_member's_sign": {"agree": 4, "disagree": 0}, "on_each_pair's_order": {"agree": 6, "disagree": 0}, "mean_difference": -0.0475, "mean_absolute_difference_as_percent_of_the_mean_size": 2.3, "mean_absolute_difference_in_changes_between_members_as_percent_of_their_mean_size": 2.8}, "RPBE against r²SCAN+rVV10": {"on_each_member's_sign": {"agree": 4, "disagree": 0}, "on_each_pair's_order": {"agree": 5, "disagree": 0}, "mean_difference": 0.0525, "mean_absolute_difference_as_percent_of_the_mean_size": 18.4, "mean_absolute_difference_in_changes_between_members_as_percent_of_their_mean_size": 18.8}}}]}